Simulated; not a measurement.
{"formula": "Nb2MoIr", "space_group": "P4/mmm", "property": "orbital make-up of the electronic states", "method": {"name": "r²SCAN, with Löwdin's projections of the states", "program": "our DFT code", "known_error": "In our tests on 61 crystals, our DFT code and VASP agreed within 0.05 eV on a centre and 1 point on a share nine times in ten, but another choice of orbitals often changes a share by 10 to 60% of itself, and typically moves a centre by 0.1 eV, or by 0.3 for an early metal's d and 0.7 for a metal's p."}, "notes": ["Our DFT code projects the states on free atoms' orbitals, made orthogonal by Löwdin's method, and our own script averages over energy, so counts and shares are approximate.", "A shell's centre is the mean energy of the middle 80% of its filled states, over all its element's atoms, and its marks are the means around their 10% and 90% points. Its count includes its share of the bonds, so a formally empty shell has one too.", "Energies are from the Fermi level, and states are counted down to −12 eV, or −17 for Nb 4d and Mo 4d. A shell may have gaps between its marks, so its centre is a mean and needn't be a level. Weight in a distant band can pull a mark far out, and the centre too.", "Densities of states are of both spins, and are converged to about 5%, except beside narrow peaks and in dips. Those at the Fermi level are averaged over about 0.1 eV, so beside a steep edge they take in its tail.", "The rest of the states lies in shells that aren't named, such as most elements' outer s, or in no orbital, as between the atoms. Most metals' empty p shells aren't projected on, so their neighbours' counts and shares take in part of that weight.", "These states are calculated without spin–orbit coupling, which would split Ir 5d."], "structure": {"cell": {"a": 4.46, "c": 3.295}, "sites": [["Nb", "2e", 0, 0.5, 0.5], ["Mo", "1a", 0, 0, 0], ["Ir", "1c", 0.5, 0.5, 0]], "relaxed_in": "r²SCAN", "starting_structure": "a calculated one from the Alexandria database"}, "values": {"filled_shells": {"Nb 4d": {"electrons_per_atom": 4.1, "centre_eV": -3.12, "lower_mark_eV": -5.3, "upper_mark_eV": -1.0}, "Mo 4d": {"electrons_per_atom": 5.3, "centre_eV": -2.55, "lower_mark_eV": -4.8, "upper_mark_eV": -0.9}, "Ir 5d": {"electrons_per_atom": 7.8, "centre_eV": -3.94, "lower_mark_eV": -5.3, "upper_mark_eV": -1.6}}, "states_at_the_fermi_level_per_eV_per_atom": 0.67, "mean_states_per_eV_per_atom_in_ranges_from_the_fermi_level": {"−1.5 to 0 eV": 0.62, "−0.3 to 0 eV": 0.54, "0 to 0.3 eV": 0.86, "0 to 1.5 eV": 1.03}, "shares_at_the_fermi_level_percent": {"Nb 4d": 52, "Ir 5d": 24, "Mo 4d": 12, "the rest": 11}, "states_at_the_fermi_level_per_eV_per_atom_of_its_element": {"Nb 4d": 0.7, "Mo 4d": 0.33, "Ir 5d": 0.66}}, "ground_state": {"method": "r²SCAN", "program": "our DFT code", "energy_above_hull_meV_per_atom": 50, "magnetic_order": "none"}, "notes_on_the_results": {"notes": ["Within 1.5 eV of the Fermi level the density of states, per eV and atom and averaged over about 0.1 eV, is highest (1.53) at +0.65 eV. It stays above half of that from +0.08 to +1.23 eV. Within 1.5 eV of the Fermi level it is lowest (0.46) at −0.30 eV."]}, "run_times": {"this_property": ["Our DFT code, r²SCAN single point with density of states (4 atoms, 704 k-points, 4,500-point k-mesh for the density of states): 24 s on 4 vCPUs (AMD EPYC)."]}}